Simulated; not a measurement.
{"property": "capture of carriers at a defect's level", "host": "monoclinic HfO₂", "formula": "HfO2", "space_group": "P2_1/c", "defect": "C on a site of O next to Ti on a site of Hf", "symbol": "C_O–Ti_Hf", "level": "(+1/0)", "lies_on": "site 1 of O's 2 kinds (4 Hf at a mean 2.20 Å in the crystal)", "method": "Every value is calculated by DFT, and not measured, in our plane-wave PAW DFT code. Each is under its method's name: the screened hybrid HSE06; DD-r²SCAN, which is r²SCAN with a share of 1/ε∞ = 0.22 of unscreened exact exchange; the middle-range hybrid HISS; or plain r²SCAN, whose gap is too narrow. The cell has 144 sites, on r²SCAN's lattice, with one mean-value k-point and smooth cutoffs centred on 510 eV (HSE06 and HISS) and 540 eV (DD-r²SCAN and r²SCAN). Each charge's start came from a search of many sites, shapes and spins in r²SCAN and HSE06, on an earlier build. HSE06 relaxed those starts. To find two states that a downhill path joins, one charge's structure is then given the other charge and relaxed. Each method relaxed both states at those spins, and followed each along the line through the minima, with closed shells kept unpolarised. Lower electronic states were searched for at both minima's structures, and not at the other points. The points take a looser SCF tolerance than the default, which moved a test's energy by under 0.2 meV. Where the carrier leaves its orbital on the defect, the difference of the two curves is extended as a straight line. Levels have Kumagai and Oba's correction (Phys. Rev. B 89, 195205), and count from that method's own band edges. The ions beyond the cell are added, as a second vibration that a point charge displaces, to the relaxation energies, Huang–Rhys factors, light, barriers and cross-sections. Cross-sections follow Alkauskas, Yan and Van de Walle (Phys. Rev. B 90, 075202), on each method's anharmonic curves. All take HSE06's electron–phonon coupling with the bands within 26 meV of the edge, uncorrected for the cell's charge, and a point charge's Sommerfeld factor at HSE06's harmonic mean mass. That analysis is by our own code. There is no spin–orbit coupling, dispersion term, vibrational entropy or narrowing of the gap by vibrations.", "lab_check": {"result": "This kind missed most of the marks that were set before it was compared with measurements. Only its levels passed. The figures are HSE06's, mostly for Si, Ge and GaN, and no gate oxide or silicon nitride was checked.", "levels": "Passed in HSE06 and DD-r²SCAN, and missed in the other two. 55 of 57 were found, and missed by 0.13 eV on average (10% of the gap), and by up to 0.67. DD-r²SCAN's missed by 0.13, HISS's by 0.18 and r²SCAN's by 0.28. Differences within a host missed by 0.14 eV, which is 90% of their mean size, though those over 0.2 eV had the right sign in 93% of pairs. The only three in oxides (Ga₂O₃ and ZnO) were all about 0.4 eV too shallow (34 to 71% of their depth). HSE06's gaps of GaN and AlN are 8% too narrow, and the other hybrids' 5 to 16% too wide. Oxides' gaps may be further off.", "relaxation_energies": "Missed. 20 were too large by 0.17 eV on average (53% of the measured mean), as an offset and not a factor, and the other hybrids' were larger still. In GaN about 0.07 eV of that comes from how the measured ones are defined. Changes within a host were good to 28%, and those over 0.1 eV had the right sign in 96% of pairs. Ten phonon energies were 37% too low, largely as they leave out the ions beyond the cell.", "light": "Missed. All 16 energies were too low, by 0.45 eV on average (17%; DD-r²SCAN's missed by 12% and HISS's by 11%) and by up to 1.3 in ZnO, though changes over 0.2 eV within a host all had the right sign. Ten widths in GaN were within 11% on average, but their order was unreliable.", "cross_sections": "Missed badly. 30 of 44 got a value. The 16 that release under three times their relaxation energy were off by a median factor of 10, and by up to 10⁵. The other 14 were off by a median factor of about 6,000, and by up to 10¹⁰ or more, nearly all too low, as were all 7 at attractive centres.", "barriers": "Missed. The cross-sections' own had a value for only 11, which missed by 0.02 eV on average, or as much as their size. Of the 16 classical barriers on the curves, 8 were under 0.1 eV, and the rest were 0.12 to 2.3 eV. So a high barrier or a small cross-section here doesn't show that the real capture is slow."}, "known_error": "A random sample, of 69 levels of 25 defects, was repeated in HSE06 in a cell about twice as large, at one k-point. In gaps over 2 eV the levels moved by 0.3% of the gap on average, the relaxation energies by 1.5% of their mean and the barriers by 5% of theirs. In narrower gaps those were 1.3%, 7% and 27%, the last mostly in a few cases. Cross-sections typically moved under twofold, but at worst by over 10⁵ (in Ge). By the later, fuller set of those repeats, about one in nine distances between the minima, and one in seven Huang–Rhys factors, moved by 10% or more. Searching 26 crossings in all coordinates changed their barriers by about 20% of their mean, and lowered 5 by over 0.1 eV. In a small cell, VASP's HSE06 repeated 172 sums of the two relaxation energies to 0.3% of their mean in the wider gaps, and to 0.5% in the narrower. In one more it ended in another electronic state, and was 55% higher. A barrier that rests on an extended curve is rough. Searching 61 defects again, with three times the random moves, found a lower state at 7 of their 183 stable charges (4%).", "definitions": "Q is the mass-weighted distance along the straight line from the higher charge's minimum (x = 0) to the lower's (x = 1). A charge's relaxation energy is its energy at the other's structure above its own minimum. Its phonon energy is from the cell's curvature along Q about that minimum, and its Huang–Rhys factor counts the phonons in its relaxation. A barrier on the curves is the least classical energy at which the two states meet, with the carrier at its band's edge. Tunnelling or a crossing off the line can make a real activation energy far lower, and a repulsive centre's field adds to it. Marcus's is (released − λ)²/4λ, for the mean relaxation energy λ, where the two are within twofold. A capture is inverted if it releases more than the final charge's relaxation energy. Light's energies are vertical ones, between the level and that band's edge. They're given where they lie in the gap and both charges keep the carrier on the defect, and don't show that it glows. A width is at half height, for a Gaussian. It takes one vibration along the line for all those in the cell, and so is narrower than they would give wherever soft and stiff ones both take part. A cross-section is for direct capture by many phonons alone, into one final structure, and is the coefficient over √(3kT/m), with the density-of-states mass. It leaves out capture through excited or hydrogen-like states, other vibrations, Auger capture and light, so a real one can be far larger. The carrier is taken to be in its band, though many oxides trap holes by themselves. A host's atom between the sites, with an empty site beside it, has sometimes just swung aside by about 1 Å, with its bonds whole. A small v is a vacancy.", "notes_with_values_in_HSE06_unless_they_name_another_method": ["In this host HSE06 traps a hole with no defect, about 0.11 eV from its band's edge. So a defect binds one only by as much as its level is deeper than that.", "Some of these results are doubtful; see the notes after them."], "band_gap_eV": {"HSE06": 5.72, "DD-r²SCAN": 6.58, "HISS": 6.58, "r²SCAN": 4.59}, "level_above_valence_band_eV": {"HSE06": 2.89, "DD-r²SCAN": 3.4, "HISS": 3.52, "r²SCAN": 2.14}, "distance_between_the_minima_u½Å": {"HSE06": 2.89, "DD-r²SCAN": 2.92, "HISS": 2.97, "r²SCAN": 2.82}, "longest_move_of_an_atom_Å": {"HSE06": 0.13, "DD-r²SCAN": 0.13, "HISS": 0.12, "r²SCAN": 0.13}, "part_of_each_relaxation_energy_from_ions_beyond_the_cell_eV": 0.28, "states": [{"charge": 1, "net_spin_μB": 1, "structure_in_HSE06": "One C lies 0.64 Å from a 4-fold site of O, with 1 O at 1.39 Å, 1 Ti at 1.98 Å and 3 Hf at 2.28 to 2.53 Å. One Ti lies 0.33 Å from a 7-fold site of Hf, with 6 O at 1.86 to 2.57 Å and 1 C at 1.98 Å. Those two atoms are 1.99 Å apart.", "relaxation_energy_eV": {"HSE06": 1.17, "DD-r²SCAN": 1.22, "HISS": 1.27, "r²SCAN": 1.1}, "phonon_energy_meV": {"HSE06": 30, "DD-r²SCAN": 31, "HISS": 31, "r²SCAN": 30}, "Huang_Rhys_factor": {"HSE06": 33.0, "DD-r²SCAN": 34.0, "HISS": 35.0, "r²SCAN": 31.0}}, {"charge": 0, "net_spin_μB": 0, "structure_in_HSE06": "One C lies 0.53 Å from a 4-fold site of O, with 1 O at 1.53 Å, 1 Ti at 1.94 Å and 3 Hf at 2.25 to 2.38 Å. One Ti lies on a 7-fold site of Hf, with 6 O at 1.89 to 2.59 Å and 1 C at 1.94 Å. Those two atoms are 1.94 Å apart.", "relaxation_energy_eV": {"HSE06": 1.15, "DD-r²SCAN": 1.19, "HISS": 1.24, "r²SCAN": 1.08}, "phonon_energy_meV": {"HSE06": 30, "DD-r²SCAN": 30, "HISS": 30, "r²SCAN": 29}, "Huang_Rhys_factor": {"HSE06": 33.0, "DD-r²SCAN": 34.0, "HISS": 35.0, "r²SCAN": 31.0}}], "electron_capture": {"reaction": "C_O–Ti_Hf(+1) + e⁻ → C_O–Ti_Hf(0)", "centre": "attractive", "energy_released_eV": {"HSE06": 2.83, "DD-r²SCAN": 3.18, "HISS": 3.05, "r²SCAN": 2.44}, "Marcus's_barrier_eV": {"HSE06": 0.6, "DD-r²SCAN": 0.81, "HISS": 0.65, "r²SCAN": 0.42}, "emitted_light_eV": {"HSE06": 1.68, "DD-r²SCAN": 1.99, "HISS": 1.82, "r²SCAN": 1.37}, "its_width_at_0_K_eV": {"HSE06": 0.52, "DD-r²SCAN": 0.52, "HISS": 0.53, "r²SCAN": 0.5}, "absorbed_light_that_frees_the_carrier_eV": {"HSE06": 4.0, "DD-r²SCAN": 4.39, "HISS": 4.32, "r²SCAN": 3.54}, "doubts_on_the_cross_section": "An attractive centre often captures much faster through its hydrogen-like states.", "direct_multiphonon_cross_section_at_300_K_cm²": {"HSE06": 3e-20, "DD-r²SCAN": 2.1e-22, "HISS": 7.6e-21, "r²SCAN": 1.8e-18}, "its_range_among_the_hybrids_in_decades": 2.2, "in_HSE06": {"coupling_eV_per_u½Å": 0.022, "coupling_taken_at": "C_O–Ti_Hf(0)", "Sommerfeld_factor_at_300_K": 10.0, "coefficient_at_300_K_cm³_per_s": 2.8e-13, "cross_section_cm²": {"150 K": 3.9e-21, "450 K": 2.7e-19}, "its_activation_energy_near_300_K_eV": 0.12}}, "hole_capture": {"reaction": "C_O–Ti_Hf(0) + h⁺ → C_O–Ti_Hf(+1)", "centre": "neutral", "energy_released_eV": {"HSE06": 2.89, "DD-r²SCAN": 3.4, "HISS": 3.52, "r²SCAN": 2.14}, "barrier_rests_on_an_extended_curve_in": "r²SCAN", "Marcus's_barrier_eV": {"HSE06": 0.65, "DD-r²SCAN": 1.01, "HISS": 1.03, "r²SCAN": 0.26}, "emitted_light_eV": {"HSE06": 1.72, "DD-r²SCAN": 2.19, "HISS": 2.26, "r²SCAN": 1.05}, "its_width_at_0_K_eV": {"HSE06": 0.52, "DD-r²SCAN": 0.53, "HISS": 0.54, "r²SCAN": 0.51}, "absorbed_light_that_frees_the_carrier_eV": {"HSE06": 4.04, "DD-r²SCAN": 4.59, "HISS": 4.76, "r²SCAN": 3.22}, "doubts_on_the_cross_section": "The coupling along the line is very weak, as it is where symmetry forbids it, so other vibrations, or a band just past the edge, may carry the capture. With the coupling at C_O–Ti_Hf(0) instead, HSE06 gives under 1e-24 cm².", "direct_multiphonon_cross_section_at_300_K_cm²": {"HSE06": 2e-23, "DD-r²SCAN": "under 1e-24", "HISS": "under 1e-24", "r²SCAN": 1.1e-19}, "in_HSE06": {"coupling_eV_per_u½Å": 0.0015, "coupling_taken_at": "C_O–Ti_Hf(+1)", "Sommerfeld_factor_at_300_K": 1.0, "coefficient_at_300_K_cm³_per_s": 1.3e-16, "cross_section_cm²": {"150 K": 1.4e-24, "450 K": 2.5e-22}, "its_activation_energy_near_300_K_eV": 0.14}}, "agreement_between_methods": {"the_level_lies": {"in the gap's upper half": "HSE06, DD-r²SCAN and HISS", "in the gap's lower half": "r²SCAN"}, "the_lower_barrier_on_the_curves_is": {"neither, within 0.05 eV or both too high": "HSE06", "the electron's": "DD-r²SCAN and HISS", "the hole's": "r²SCAN"}, "the_electron's_capture_is": {"inverted": "HSE06, DD-r²SCAN, HISS and r²SCAN"}, "the_hole's_capture_is": {"inverted": "HSE06, DD-r²SCAN, HISS and r²SCAN"}, "range_of_λ_among_the_hybrids_as_percent_of_its_mean": 8}, "atoms_in_HSE06": {"orbital_that_takes_the_carrier": "By Löwdin's projections at x = 0.5 and one k-point, which can make like atoms differ, it has 47% on C1 (mostly p), 14% on O1 (mostly p), 8% on Ti1 (mostly d), 7% on Hf2 (mostly d) and 5% on Hf3 (mostly d), and 1% on the half of the atoms that is furthest from the defect.", "bonds_and_near_distances_that_change_most_Å_from_+1_to_0": ["Hf3–C1 2.534 → 2.377", "Hf2–C1 2.497 → 2.350", "O1–C1 1.392 → 1.527", "Hf4–O1 2.583 → 2.476", "Hf2–O8 2.012 → 2.093", "Hf3–O9 2.099 → 2.168"], "columns": "atom | place at x = 0, in Å from the defect's middle | move to x = 1, in Å | moments at x = 0 and 1, in μB | Bader charges likewise", "nearest_atoms": ["C1 | 0.56 0.49 -0.66 | 0.12 0.02 0.01 | 0.48 0.00 | -0.48 -0.99", "Ti1 | -0.56 -0.49 0.66 | 0.09 0.07 -0.05 | 0.02 0.00 | 2.25 2.22", "O1 | -0.68 0.25 -1.26 | 0.04 -0.09 -0.08 | 0.19 0.00 | -1.22 -1.19", "O2 | -1.62 0.95 1.17 | 0.01 0.03 -0.01 | 0.01 0.00 | -1.29 -1.31", "O3 | -2.10 -1.52 0.07 | 0.02 0.03 0.02 | 0.00 0.00 | -1.33 -1.34", "O4 | 0.21 -1.90 1.79 | 0.02 0.01 0.00 | 0.00 0.00 | -1.38 -1.39", "O5 | 0.70 0.59 2.06 | 0.00 0.00 0.00 | 0.01 0.00 | -1.38 -1.38", "Hf1 | 0.10 1.89 -2.40 | -0.01 -0.02 0.07 | 0.03 0.00 | 2.70 2.69", "Hf2 | 2.24 -0.94 -1.84 | -0.08 0.03 0.04 | 0.08 0.00 | 2.73 2.72", "Hf3 | 1.76 2.14 0.83 | -0.05 -0.04 -0.06 | 0.06 0.00 | 2.74 2.72", "O6 | 0.74 -2.10 -0.86 | 0.00 -0.07 0.00 | 0.04 0.00 | -1.37 -1.37", "O7 | 0.71 3.20 -0.85 | -0.01 0.07 -0.02 | 0.03 0.00 | -1.41 -1.41", "Hf4 | -2.91 -0.94 -1.78 | 0.08 0.02 0.02 | 0.00 0.00 | 2.77 2.77", "O8 | 3.43 -2.39 -2.55 | -0.01 -0.01 0.01 | 0.01 0.00 | -1.35 -1.36", "O9 | 2.54 2.81 2.66 | -0.02 -0.02 0.00 | 0.00 0.00 | -1.35 -1.36"]}, "curves_in_HSE06": {"columns": "x | Q in u½Å | the cell's energy in eV above its own minimum, of C_O–Ti_Hf(+1) | of C_O–Ti_Hf(0). Brackets mark a point that the curve leaves out, as one charge's electrons are changing their state there or before it, and a dash one that wasn't obtained.", "points": ["-1.64 | -4.74 | 2.602 | (5.652)", "-1.21 | -3.51 | 1.405 | 4.107", "-0.80 | -2.31 | 0.605 | 2.763", "-0.39 | -1.14 | 0.144 | 1.667", "0.00 | 0.00 | 0.000 | 0.865", "0.25 | 0.72 | 0.057 | 0.488", "0.50 | 1.45 | 0.226 | 0.217", "0.75 | 2.17 | 0.505 | 0.055", "1.00 | 2.89 | 0.890 | 0.000", "1.40 | 4.05 | 1.723 | 0.141", "1.83 | 5.28 | 2.873 | 0.602", "2.26 | 6.53 | (4.236) | 1.403", "2.71 | 7.84 | – | 2.603"]}, "host_crystal": {"primitive_cell_Å": ["5.1136 0.0000 -0.0068", "0.0000 5.1816 0.0000", "-0.8647 0.0000 5.2237"], "supercell_matrix": [[-1, 2, -1], [1, 2, 1], [2, -1, -1]], "nearest_image_Å": 12.4, "means_over_directions_in_r²SCAN": {"optical_permittivity": 4.55, "static_permittivity": 17.6, "mean_longitudinal_optical_phonon_meV": 83}, "masses_of_one_band_and_valley_in_HSE06": {"electron": {"density_of_states": 1.6, "harmonic_mean": 1.3}, "hole": {"density_of_states": 3.1, "harmonic_mean": 2.7}}}, "notes_on_the_results": {"notes_with_values_in_HSE06_unless_they_name_another_method": ["This C_O–Ti_Hf(+1) lies 0.35 eV above the lowest that was found at that charge, which lies on site 2 of O's 2 kinds (3 Hf at a mean 2.08 Å in the crystal). The level between the two charges' lowest states, which needs a change of site, is at 3.24 eV from the valence band's edge.", "C_O–Ti_Hf(+1) is never the lowest charge (a negative U), by at least 0.11 eV: +2 and -2 are equal at 3.20 eV from the valence band's edge, though their lowest states and its own aren't all on one kind of site.", "C_O–Ti_Hf(0) is never the lowest charge (a negative U), by at least 0.15 eV: +2 and -2 are equal at 3.20 eV from the valence band's edge, though their lowest states and its own aren't all on one kind of site."]}, "run_times": ["HSE06 relaxation and search for lower electronic states in our DFT code, 4 runs (144 atoms): 32 to 39 s each on one H100.", "HSE06 in our DFT code: both charges' relaxations, the points of both curves, and the searches for lower electronic states (144 atoms): 259 s on one H100.", "HSE06 relaxation of the perfect supercell, and band edges in the primitive cell, in our DFT code (144 atoms): 19 s on one H200.", "HSE06 electron–phonon couplings with the band edges in our DFT code (144 atoms): 162 s on one H100.", "DD-r²SCAN in our DFT code: both charges' relaxations, the points of both curves, and the searches for lower electronic states (144 atoms): 333 s on one H100.", "DD-r²SCAN relaxation of the perfect supercell, and band edges in the primitive cell, in our DFT code (144 atoms): 17 s on one H200.", "HISS in our DFT code: both charges' relaxations, the points of both curves, and the searches for lower electronic states (144 atoms): 330 s on one H100.", "HISS relaxation of the perfect supercell, and band edges in the primitive cell, in our DFT code (144 atoms): 49 s on one H200.", "r²SCAN in our DFT code: both charges' relaxations, the points of both curves, and the searches for lower electronic states (144 atoms): 1,518 s on 32 vCPUs (AMD EPYC 9755).", "r²SCAN relaxation of the perfect supercell, and band edges in the primitive cell, in our DFT code (144 atoms): 20 s on 32 vCPUs (AMD EPYC)."]}